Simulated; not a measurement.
{"formula": "Tl3TaSe2S2", "space_group": "Fmm2", "property": "refractive index and optical absorption", "method": {"name": "r²SCAN+rVV10 by independent particles, moved to HSE06's gap, without excitons, local fields, phonons or spin–orbit coupling", "program": "dft", "known_error": "In our tests on 54 crystals with direct gaps over 1.2 eV, it missed the refractive index measured below the gap by 3% on average, while Abbe numbers were about a quarter too high, and absorption near the edge was often only half the measured."}, "notes": ["If p, d or f levels of Tl form a band edge, spin–orbit coupling mixes them, which can brighten a weak or forbidden transition, though not one that parity forbids, and can shrink the spread between polarisations.", "The onsets share the error of HSE06's gap. In our tests on 56 compounds of Tl, Pb or Bi, HSE06 without spin–orbit coupling missed the measured gap by 0.5 eV on average, and was usually too wide.", "Coordinates of k are in the reciprocal axes of the conventional cell.", "The remaining notes are on the crystal's structure and ground state.", "The gap in r²SCAN+rVV10 is typically 20 to 30% too narrow, by our tests.", "With spin–orbit coupling a gap in r²SCAN+rVV10 is usually too narrow, so it needn't be nearer the real one than the gap without."], "caution": "Some of these results are doubtful; see the notes after them.", "values": {"refractive_index_at_long_wavelengths": 2.7, "electronic_permittivity": 7.32, "refractive_index_at_589_nm": 2.99, "refractive_index_at_589_nm_by_polarisation": {"along a": 2.98, "along b": 2.99, "along c": 3.0}, "birefringence_at_long_wavelengths": 0.015, "birefringence_at_589_nm": 0.027, "abbe_number": null, "onset_of_direct_absorption_at_1_per_μm_eV": 2.86, "onset_above_band_gap_eV": 0.31, "onset_of_direct_absorption_at_10_per_μm_eV": 3.08, "direct_absorption_at_589_nm_per_μm": 0, "efficiency_of_an_ideal_solar_cell_0.5_μm_thick_by_direct_absorption_percent": 7.2}, "structure": {"cell": {"a": 10.621, "b": 11.318, "c": 7.804}, "sites": [["Tl", "4a", 0, 0, 0], ["Tl", "8b", 0.25, 0.25, 0.0539], ["Ta", "4a", 0, 0, 0.5081], ["Se", "8c", 0, 0.1771, 0.3356], ["S", "8d", 0.1716, 0, 0.6799]], "relaxed_in": "r²SCAN+rVV10", "starting_structure": "a calculated one from the Materials Project"}, "ground_state": {"method": "r²SCAN+rVV10", "program": "dft", "energy_above_hull_meV_per_atom": 0, "magnetic_order": "none"}, "notes_on_the_results": {"notes": ["Every transition is moved up by 0.34 eV, which makes the least direct gap 2.55 eV, as in HSE06. That is also its band gap.", "The transition across r²SCAN+rVV10's least direct gap, at the zone-boundary point k = (1, 0, 0), is forbidden or nearly so: its Kane energy 2|p|²/m is under 0.01 eV. The first transition at that point whose mean Kane energy is 1 eV or more lies 0.44 eV higher.", "Direct absorption that is under 1 per μm, but can still matter in a thick piece, begins at the least direct gap of 2.55 eV.", "Some polarisation reaches 1 per μm at 2.66 eV, and at 2.91 eV all of them do, a spread of 0.25 eV. By axis, it is first reached at 2.89 eV along a, 2.66 eV along b and 2.91 eV along c.", "Up to 10 eV, the mean ε₂, smoothed by 0.1 eV, has a peak of 14 at 3.8 eV.", "The mean index rises by 0.2976 from 656 to 486 nm, for an Abbe number of 6.7, which doesn't count, since the crystal absorbs at or near those wavelengths.", "Sunlight (AM1.5G) offers 5.6 mA/cm² above the band gap of 2.55 eV, of which a film 500 nm thick on a mirror, with no reflection at its front, absorbs 3.5. With only the radiative loss of a perfect absorber with that gap, a film's efficiency would be 7.2%.", "Spin–orbit coupling, which is left out, narrows the least direct gap by 0.27 eV, and may move the onsets by as much. A solar cell's efficiency could be far from this one."]}, "run_times": {"this_property": ["HSE06 single point with band energies (8 atoms, 45 k-points, bands at 7 k-points): 32 s on 16 vCPUs (Intel Xeon).", "r²SCAN+rVV10 single point with independent-particle optics (8 atoms, 72 k-points, 36-point k-mesh for the optics, 95 bands, k·p interpolation between the k-points): 68 s on 4 vCPUs (Intel Xeon).", "r²SCAN+rVV10 single point with independent-particle optics (8 atoms, 72 k-points, 1 k-point for the optics, 21 empty bands): 56 s on 4 vCPUs (Intel Xeon).", "Together these used 17 vCPU-minutes."]}}